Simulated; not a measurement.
{"formula": "Cr2Fe3Ge2", "space_group": "R3m", "property": "magnetic ground state among collinear orders", "method": {"name": "r²SCAN", "program": "dft", "known_error": "On metals of V to Ni other than oxides and halides in our tests, it told rightly whether a magnet has a net moment or is an antiferromagnet in 82 of 96, made strong magnets' net moments 14% too large on average, and gave moments to 13 of 22 that have no magnetic order. Its competing phases and elements may have used any of our builds. Put on one zero, their energies agreed within 0.13 meV per atom in nine of ten, but about one magnetic run in fifty ended in another state."}, "notes": ["The moments are spins alone, and a site's is that within a sphere whose radius is about 0.4 of its atom's shortest bond.", "A label such as Cr1 counts that element's sites, in the structure's order.", "Moments that are too large can reverse the polarisation's sign, as they do in iron.", "r²SCAN puts the magnetic metals Cr, Fe and Co too low in energy beside many of their compounds, so one that has been made can seem unstable, most of all where that element is among its competing phases.", "In our tests r²SCAN made most magnetic metals' net moments too large, a few by over half. A weak moment can be several times too large, and even a large one may not be real."], "caution": "Some of these results are doubtful; see the notes after them.", "values": {"magnetic_order": "ferrimagnetic", "kind_of_order_is_decided_in_this_method": false, "net_moment_μB_per_formula_unit": 7.88, "magnetisation_T": 0.98, "site_moments_μB": {"Cr1": 3.08, "Cr2": -2.76, "Fe1": 2.65, "Fe2": 2.59, "Fe3": 2.71, "Ge1": -0.09}, "spin_polarisation_at_fermi_level_percent": -20, "list_of_orders": [{"order": "the ground state's order (spins opposed in all of the Cr2–Fe1 pairs at 2.48 Å, none of the Fe1–Fe3 pairs at 2.57 Å, none of the Cr1–Fe3 pairs at 2.70 Å and none of the Cr1–Fe1 pairs at 2.77 Å)", "energy_meV_per_magnetic_atom": -106}, {"order": "spins opposed in all of the Cr2–Fe1 pairs at 2.48 Å, none of the Fe1–Fe3 pairs at 2.57 Å, all of the Cr1–Fe3 pairs at 2.70 Å and none of the Cr1–Fe1 pairs at 2.77 Å", "energy_meV_per_magnetic_atom": -102}, {"order": "Cr opposed to Fe (spins opposed in all of the Cr2–Fe1 pairs at 2.48 Å, none of the Fe1–Fe3 pairs at 2.57 Å, all of the Cr1–Fe3 pairs at 2.70 Å and all of the Cr1–Fe1 pairs at 2.77 Å)", "energy_meV_per_magnetic_atom": -70}, {"order": "parallel spins", "energy_meV_per_magnetic_atom": 0}]}, "structure": {"cell": {"a": 4.092, "c": 19.329}, "sites": [["Cr", "3a", 0, 0, 0], ["Cr", "3a", 0, 0, 0.4382], ["Fe", "3a", 0, 0, 0.1406], ["Fe", "3a", 0, 0, 0.5716], ["Fe", "3a", 0, 0, 0.8602], ["Ge", "3a", 0, 0, 0.2665], ["Ge", "3a", 0, 0, 0.7252]], "relaxed_in": "r²SCAN", "starting_structure": "a calculated one from the Open Quantum Materials Database"}, "ground_state": {"method": "r²SCAN", "program": "dft", "energy_above_hull_meV_per_atom": 83}, "notes_on_the_results": {"notes": ["By their coarse meshes of k-points, the list's energies can be several meV off.", "The polarisation is averaged over about 0.1 eV, and is negative since it favours the minority spin.", "The crystal's relaxation moved far from the starting structure.", "The magnetic order is undecided, since the lowest states are too close to rank with confidence. One of them has opposed spins and no net moment, and the values are for another. Spins are opposed in all of the Cr2–Fe1 pairs at 2.46 Å and in none of the Fe2–Fe3 pairs at 2.52 Å.", "This is the lowest state found from 55 collinear starts. The list's distances and energies, per Cr or Fe atom, are from rougher runs with fewer k-points, on one structure close to the final one. With the two compared states relaxed and with the full k-points, this state lies 148 meV per Cr or Fe atom below the state that parallel spins led to. Some spins of a parallel start turned over by themselves, so there is no relaxed parallel state to compare with. The list leaves out further states, from −32 up."]}}